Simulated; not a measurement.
{"material": "amorphous GaYO₃ on SiGe", "family": "amorphous insulators on silicon, germanium and other cubic channels", "design": {"channel": "SiGe", "host": "Ga", "guest": "Y", "share": 0.5, "nitrogen": 0}, "what": "one cell of amorphous GaYO₃", "formula": "Ga22Y22O66", "method": "Quenched from the melt with the learned potential PET-MAD, which also gave the vibrations, and relaxed with its cell in r²SCAN (our DFT code). The gap with vibrations is from one snapshot, so its difference from the gap at rest is noisy. A gap is at Γ. It passes over one filled level for every 20 anions, and up to as many empty ones that are spread over fewer than ten atoms. The optical permittivity is from r²SCAN in VASP.", "check_against_measurements": {"summary": "This method failed its check, against internal photoemission from one group on 12 channels and photoemission from seven groups on silicon. Between channels, a change in the insulator's conduction edge over the channel's valence edge was 0.68 eV off (root mean square), where 0.5 was allowed and predicting no change gives 0.70. A change of insulator was 0.69 eV off for electrons, against 0.64, and 0.87 for holes, against 0.92. Without silica, both were about twice as far off as predicting no change. Against internal photoemission, the conduction edges of insulators other than silica lay 0.5 eV too low on silicon, on average, and 0.5 eV too high on germanium. Barriers for holes were 0.7 eV too high on average, and Al₂O₃'s and HfO₂'s on silicon 0.9 to 2.3 eV too high. Nine of the alloy channels weren't compared, SiGe among them. The channel's gap, which the barrier for electrons subtracts, is unchecked, as are the density, the permittivity and the bonds.", "properties": {}}, "caveats": ["By our own rule, a cell is partly crystallised if its cations' strongest Bragg peak is over half a perfect crystal's. Glassy ones have 0.15 to 0.4 of it, and some lie between.", "The hybrid's gaps of these glasses can miss those of real films by about 2 eV either way. Silica's is 9.9 eV against a measured 8.9 (Afanas'ev and Stesmans, 2000)."], "quench_ps": 13.8, "partly_crystallised": false, "density_g_cm3": 4.935, "optical_permittivity_zz": 3.563, "gap_ev": {"r2scan": 3.488, "hse06": 4.537, "dielectric_dependent_pbe0": 5.562, "dielectric_dependent_pbe0_with_vibrations": 5.315}, "cations": {"Ga": {"anions_around": 4.318, "median_bond_angstrom": 1.867}, "Y": {"anions_around": 6.273, "median_bond_angstrom": 2.287}}, "largest_force_left_ev_angstrom": 0.033, "structure_from_learned_potential": {"lattice_angstrom": [[11.557, 0.0, 0.0], [0.0, 11.557, 0.0], [0.0, 0.0, 11.557]], "sites_fractional": [["Ga", 0.9071, 0.0612, 0.3079], ["O", 0.0431, 0.31, 0.4491], ["O", 0.5234, 0.1534, 0.9128], ["Ga", 0.6221, 0.0299, 0.9591], ["O", 0.6517, 0.2514, 0.2083], ["O", 0.1569, 0.021, 0.5793], ["O", 0.239, 0.8586, 0.1633], ["Y", 0.6473, 0.8425, 0.1574], ["O", 0.016, 0.3975, 0.7124], ["O", 0.7359, 0.4029, 0.9198], ["O", 0.0413, 0.7522, 0.6458], ["O", 0.9258, 0.1747, 0.1927], ["O", 0.5511, 0.0259, 0.127], ["O", 0.1988, 0.9554, 0.8088], ["Y", 0.7273, 0.9238, 0.444], ["Ga", 0.4822, 0.7212, 0.9689], ["Y", 0.9056, 0.5018, 0.8431], ["O", 0.3566, 0.2211, 0.7625], ["Ga", 0.4238, 0.5819, 0.7272], ["Y", 0.6525, 0.5116, 0.6007], ["O", 0.8469, 0.1617, 0.6772], ["Ga", 0.382, 0.2219, 0.5935], ["Ga", 0.1801, 0.0954, 0.8812], ["O", 0.7685, 0.6848, 0.1942], ["Y", 0.3514, 0.0194, 0.1329], ["O", 0.5589, 0.8756, 0.9336], ["O", 0.2938, 0.8123, 0.5802], ["O", 0.5414, 0.4749, 0.7574], ["O", 0.4676, 0.7827, 0.1239], ["Y", 0.4042, 0.4739, 0.1365], ["Y", 0.3207, 0.4938, 0.4486], ["O", 0.6504, 0.0253, 0.7851], ["O", 0.4222, 0.9813, 0.7163], ["O", 0.7845, 0.4429, 0.1818], ["Ga", 0.103, 0.3808, 0.0094], ["Ga", 0.5874, 0.4569, 0.9076], ["O", 0.4223, 0.4049, 0.3155], ["Y", 0.9891, 0.4717, 0.5279], ["O", 0.3543, 0.099, 0.4943], ["O", 0.5498, 0.9015, 0.5346], ["O", 0.2389, 0.337, 0.9397], ["Y", 0.705, 0.1928, 0.5413], ["Ga", 0.3581, 0.7777, 0.2391], ["O", 0.8636, 0.5921, 0.0191], ["O", 0.6472, 0.7041, 0.6221], ["Ga", 0.8017, 0.0141, 0.7369], ["Ga", 0.9949, 0.7968, 0.3181], ["Y", 0.9114, 0.0019, 0.0596], ["Y", 0.0538, 0.8381, 0.8171], ["O", 0.5376, 0.1951, 0.6273], ["Ga", 0.8617, 0.7457, 0.9768], ["O", 0.8636, 0.7799, 0.4205], ["O", 0.3568, 0.6083, 0.0116], ["Y", 0.9473, 0.1932, 0.8441], ["Ga", 0.2732, 0.9494, 0.6662], ["Ga", 0.1589, 0.732, 0.5397], ["O", 0.5992, 0.0884, 0.3981], ["Ga", 0.1253, 0.7791, 0.0833], ["O", 0.774, 0.8662, 0.0215], ["O", 0.0501, 0.6968, 0.2002], ["O", 0.3673, 0.6565, 0.3362], ["O", 0.9968, 0.8367, 0.0073], ["O", 0.472, 0.3738, 0.9875], ["O", 0.2924, 0.3463, 0.569], ["O", 0.0994, 0.4017, 0.1678], ["O", 0.9247, 0.9897, 0.8294], ["O", 0.5713, 0.5246, 0.17], ["O", 0.8876, 0.7125, 0.8215], ["O", 0.2772, 0.5404, 0.7691], ["O", 0.7561, 0.9956, 0.2464], ["O", 0.9523, 0.3391, 0.9675], ["O", 0.7776, 0.9035, 0.6295], ["Y", 0.8499, 0.7275, 0.6331], ["O", 0.0544, 0.1061, 0.98], ["Y", 0.5097, 0.7241, 0.4633], ["Y", 0.953, 0.5346, 0.1936], ["Y", 0.0203, 0.15, 0.5587], ["O", 0.4509, 0.7157, 0.8072], ["O", 0.8363, 0.537, 0.6483], ["Y", 0.0978, 0.2348, 0.2714], ["Y", 0.2102, 0.9868, 0.3967], ["O", 0.0535, 0.0878, 0.3829], ["O", 0.9002, 0.5573, 0.3744], ["O", 0.9708, 0.9295, 0.2347], ["O", 0.1117, 0.1859, 0.759], ["O", 0.6357, 0.7969, 0.3421], ["O", 0.2469, 0.1185, 0.2476], ["O", 0.3044, 0.1161, 0.9802], ["Ga", 0.3859, 0.2488, 0.9278], ["Ga", 0.7099, 0.5662, 0.0958], ["O", 0.8417, 0.0863, 0.4543], ["O", 0.4456, 0.5708, 0.5676], ["Y", 0.2008, 0.3621, 0.7442], ["O", 0.0918, 0.5225, 0.9326], ["Ga", 0.4994, 0.1127, 0.7614], ["O", 0.6443, 0.5797, 0.4164], ["Ga", 0.636, 0.1023, 0.2393], ["Ga", 0.4704, 0.0053, 0.4466], ["Y", 0.7868, 0.2855, 0.0753], ["Ga", 0.7672, 0.6602, 0.3526], ["O", 0.1233, 0.815, 0.4067], ["O", 0.7644, 0.1128, 0.989], ["O", 0.6916, 0.3605, 0.4882], ["O", 0.1524, 0.5733, 0.5055], ["Ga", 0.2328, 0.5994, 0.911], ["O", 0.3945, 0.9194, 0.3277], ["O", 0.1797, 0.745, 0.9357], ["Y", 0.5668, 0.8506, 0.7315], ["Y", 0.6208, 0.41, 0.3126], ["O", 0.6134, 0.6132, 0.9662]]}, "structure_after_r2scan": {"lattice_angstrom": [[11.377, 0.01, -0.036], [0.01, 11.778, 0.028], [-0.036, 0.028, 11.415]], "sites_fractional": [["Ga", 0.9085, 0.061, 0.3074], ["O", 0.0402, 0.3083, 0.4541], ["O", 0.5267, 0.153, 0.9099], ["Ga", 0.6225, 0.0288, 0.9596], ["O", 0.6573, 0.2507, 0.2177], ["O", 0.1528, 0.0082, 0.5789], ["O", 0.2384, 0.8581, 0.161], ["Y", 0.6459, 0.8456, 0.1581], ["O", 0.0124, 0.3916, 0.7224], ["O", 0.7395, 0.4028, 0.9144], ["O", 0.0441, 0.7512, 0.6474], ["O", 0.9266, 0.1756, 0.1932], ["O", 0.5496, 0.027, 0.1269], ["O", 0.2012, 0.9549, 0.8134], ["Y", 0.7279, 0.9234, 0.4465], ["Ga", 0.4799, 0.7182, 0.9704], ["Y", 0.9039, 0.5042, 0.8469], ["O", 0.3569, 0.2212, 0.7591], ["Ga", 0.42, 0.5845, 0.7266], ["Y", 0.6519, 0.5141, 0.6], ["O", 0.8448, 0.162, 0.6767], ["Ga", 0.3802, 0.2203, 0.5887], ["Ga", 0.1802, 0.0957, 0.8772], ["O", 0.7625, 0.6864, 0.1926], ["Y", 0.3488, 0.0169, 0.129], ["O", 0.5554, 0.876, 0.9364], ["O", 0.2994, 0.8052, 0.5853], ["O", 0.5381, 0.4775, 0.7561], ["O", 0.4681, 0.7777, 0.1253], ["Y", 0.3972, 0.4643, 0.1302], ["Y", 0.3185, 0.4962, 0.4456], ["O", 0.6509, 0.0217, 0.7851], ["O", 0.4224, 0.9815, 0.7155], ["O", 0.7847, 0.4443, 0.1797], ["Ga", 0.1069, 0.3824, 0.013], ["Ga", 0.5891, 0.4578, 0.9059], ["O", 0.4198, 0.4059, 0.3133], ["Y", 0.9845, 0.4688, 0.5287], ["O", 0.3494, 0.0979, 0.4919], ["O", 0.5499, 0.9023, 0.5368], ["O", 0.2424, 0.3403, 0.9391], ["Y", 0.7062, 0.1957, 0.5352], ["Ga", 0.3567, 0.7777, 0.2409], ["O", 0.8625, 0.5963, 0.0202], ["O", 0.6471, 0.7051, 0.6225], ["Ga", 0.8043, 0.0156, 0.7366], ["Ga", 0.9957, 0.7967, 0.3166], ["Y", 0.9146, 0.0057, 0.0557], ["Y", 0.0522, 0.8419, 0.815], ["O", 0.5384, 0.1916, 0.6224], ["Ga", 0.8601, 0.7485, 0.979], ["O", 0.8646, 0.7787, 0.4196], ["O", 0.3556, 0.605, 0.0122], ["Y", 0.9485, 0.2049, 0.8413], ["Ga", 0.2733, 0.9426, 0.6673], ["Ga", 0.1617, 0.7277, 0.5408], ["O", 0.5987, 0.0858, 0.3985], ["Ga", 0.1252, 0.7774, 0.081], ["O", 0.774, 0.8704, 0.0211], ["O", 0.0484, 0.6967, 0.1986], ["O", 0.362, 0.6606, 0.3417], ["O", 0.9968, 0.8402, 0.0071], ["O", 0.4772, 0.3692, 0.9852], ["O", 0.294, 0.3465, 0.5646], ["O", 0.1095, 0.4037, 0.1739], ["O", 0.9287, 0.9965, 0.832], ["O", 0.5665, 0.5185, 0.1636], ["O", 0.8863, 0.7163, 0.8224], ["O", 0.2724, 0.5388, 0.7682], ["O", 0.7577, 0.9957, 0.2468], ["O", 0.954, 0.3411, 0.9751], ["O", 0.7846, 0.9023, 0.6321], ["Y", 0.8507, 0.7268, 0.6329], ["O", 0.0556, 0.1154, 0.9787], ["Y", 0.5056, 0.7275, 0.4674], ["Y", 0.9565, 0.534, 0.1915], ["Y", 0.0216, 0.1457, 0.5609], ["O", 0.4479, 0.7157, 0.8072], ["O", 0.8386, 0.5391, 0.6505], ["Y", 0.1005, 0.2356, 0.2733], ["Y", 0.2063, 0.983, 0.3926], ["O", 0.056, 0.0922, 0.3839], ["O", 0.8989, 0.5573, 0.3733], ["O", 0.9788, 0.9324, 0.2372], ["O", 0.1139, 0.1847, 0.7521], ["O", 0.6353, 0.7971, 0.3448], ["O", 0.2459, 0.1151, 0.2436], ["O", 0.3056, 0.1192, 0.9782], ["Ga", 0.3895, 0.2472, 0.9249], ["Ga", 0.7074, 0.568, 0.0963], ["O", 0.8433, 0.0838, 0.4556], ["O", 0.4436, 0.5719, 0.5664], ["Y", 0.2034, 0.361, 0.7406], ["O", 0.0893, 0.5251, 0.9441], ["Ga", 0.5016, 0.1104, 0.7581], ["O", 0.6412, 0.5803, 0.4151], ["Ga", 0.6372, 0.1027, 0.2393], ["Ga", 0.4685, 0.005, 0.448], ["Y", 0.7874, 0.2855, 0.0775], ["Ga", 0.7647, 0.6624, 0.3527], ["O", 0.1275, 0.8105, 0.4061], ["O", 0.7632, 0.1147, 0.9926], ["O", 0.6943, 0.3639, 0.4899], ["O", 0.1494, 0.5709, 0.5094], ["Ga", 0.2289, 0.5995, 0.9101], ["O", 0.3934, 0.918, 0.3279], ["O", 0.1783, 0.7435, 0.9318], ["Y", 0.5664, 0.8501, 0.7347], ["Y", 0.6214, 0.4128, 0.3116], ["O", 0.6138, 0.6125, 0.9622]]}, "run_times": ["r²SCAN and HSE06 on the channel's crystal in our DFT code (8 atoms): 40 s on 16 vCPUs (AMD EPYC).", "melt, quench and vibrations of the glass with PET-MAD, 6 runs (110 atoms): 2,255 to 2,352 s each on 4 vCPUs (AMD EPYC).", "r²SCAN relaxation of the glass in our DFT code, 6 runs (110 atoms): 158 to 882 s each on 16 vCPUs (AMD EPYC, Intel Xeon).", "levels of the glass in our DFT code, once with HSE06 and twice with dielectric-dependent PBE0, 6 runs (110 atoms): 280 to 1,529 s each on 16 vCPUs (AMD EPYC, Intel Xeon).", "melt and quench of the insulator on the channel with PET-MAD, 10 runs (229 atoms): 613 to 1,664 s each on 16 vCPUs (AMD EPYC, Intel Xeon).", "r²SCAN relaxation of the stack in our DFT code, 10 runs (229 atoms): 154 to 571 s each on 16 vCPUs (AMD EPYC, Intel Xeon)."]}